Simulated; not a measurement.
{"formula": "Ta4NiGe", "space_group": "P4/mcc", "property": "Bader charges", "method": {"name": "r²SCAN, with Bader's analysis of the density", "program": "our DFT code", "known_error": "In our tests on over 100 crystals, our DFT code's and VASP's mean charges of an element differed by 0.01 e in the median, and by about 0.3 e at most, in perchlorates, where our DFT code's match a calculation with all the electrons."}, "notes": ["A Bader charge is not an oxidation state: in a salt it's usually smaller, and in an alloy it also counts how the atoms share the space.", "Our own script averages the atoms' charges, and gives any maximum of the density on a bond between two like atoms of a non-metal or metalloid to those atoms.", "Electrons between the atoms, as in an electride, count as an atom's unless the density has a maximum there.", "The values leave out spin–orbit coupling."], "values": {"mean_charges_e": {"Ta": 0.65, "Ni": -1.38, "Ge": -1.22}, "mean_basin_volumes_Å3": {"Ta": 16.4, "Ni": 14.1, "Ge": 17.2}}, "structure": {"cell": {"a": 6.254, "c": 4.952}, "sites": [["Ta", "8m", 0.148, 0.332, 0], ["Ni", "2a", 0, 0, 0.25], ["Ge", "2c", 0.5, 0.5, 0.25]], "relaxed_in": "r²SCAN", "starting_structure": "a calculated one, made by putting other elements into a structure from the Materials Project or the Crystallography Open Database and relaxing it with the learned potential PET-OMat"}, "ground_state": {"method": "r²SCAN", "program": "our DFT code", "energy_above_hull_meV_per_atom": 45, "magnetic_order": "none"}, "notes_on_the_results": {"notes": ["The remaining notes are on the crystal's structure and ground state.", "The crystal lies 45 meV per atom above another structure of this formula, one built by analogy with a form of Ta₄CoNi, in space group I422."]}, "run_times": {"this_property": ["Our DFT code, r²SCAN single point with Bader charges (12 atoms, 448 k-points): 68 s on 4 vCPUs (AMD EPYC)."]}}